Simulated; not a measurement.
{"formula": "C8H16Cl2N4O2", "space_group": "P2_1", "property": "Bader charges", "method": {"name": "r²SCAN+rVV10, with Bader's analysis of the density", "program": "our DFT code", "known_error": "In our tests on over 100 crystals, our DFT code's and VASP's mean charges of an element differed by 0.01 e in the median, and by about 0.3 e at most, in perchlorates, where our DFT code's match a calculation with all the electrons."}, "notes": ["Sites are numbered by element in the order of the structure's list, and are given only where an element's atoms differ by 0.05 e or more.", "A Bader charge is not an oxidation state: in a salt it's usually smaller, and in an alloy it also counts how the atoms share the space.", "Our own script averages the atoms' charges, and gives any maximum of the density on a bond between two like atoms of a non-metal or metalloid to those atoms.", "The remaining notes are on the crystal's structure and ground state.", "In a crystal of molecules, the gap in r²SCAN+rVV10 was typically 35 to 45% narrower than by G₀W₀ in our tests."], "values": {"mean_charges_e": {"C": 0.42, "H": 0.2, "O": -1.13, "N": -0.68, "Cl": -0.76}, "charges_of_unlike_sites_e": {"C1": 0.25, "C2": 0.35, "C3": 0.49, "C4": 0.47, "C5": 0.27, "C6": 0.45, "C7": 0.54, "C8": 0.53, "H1": 0.1, "H2": 0.11, "H3": 0.55, "H4": 0.59, "H5": 0.49, "H6": 0.49, "H7": 0.13, "H8": -0.01, "H9": 0.0, "H10": 0.12, "H11": 0.07, "H12": 0.08, "H13": 0.09, "H14": 0.21, "H15": 0.05, "H16": 0.08, "O1": -1.16, "O2": -1.1, "N1": -0.02, "N2": -0.79, "N3": -1.09, "N4": -0.83}, "mean_basin_volumes_Å3": {"C": 8.0, "H": 5.0, "O": 15.4, "N": 11.4, "Cl": 33.2}}, "structure": {"cell": {"a": 6.748, "b": 6.519, "c": 13.076, "beta": 92.42}, "sites": [["C", "2a", 0.0634, 0.0112, 0.3071], ["C", "2a", 0.2283, 0.1102, 0.2497], ["C", "2a", 0.3078, 0.0342, 0.6718], ["C", "2a", 0.3388, 0.0582, 0.9889], ["C", "2a", 0.385, 0.0153, 0.4052], ["C", "2a", 0.3997, 0.0688, 0.0906], ["C", "2a", 0.4135, 1, 0.2914], ["C", "2a", 0.4032, 0.5527, 0.8524], ["H", "2a", 0.0121, 0.8686, 0.2711], ["H", "2a", 0.0614, 0.6115, 0.6794], ["H", "2a", 0.0313, 0.0705, 0.9273], ["H", "2a", 0.0503, 0.0248, 0.7358], ["H", "2a", 0.0964, 0.0275, 0.468], ["H", "2a", 0.1588, 0.8008, 0.4212], ["H", "2a", 0.24, 0.2746, 0.2662], ["H", "2a", 0.2811, 0.1737, 0.626], ["H", "2a", 0.2801, 0.8997, 0.623], ["H", "2a", 0.2979, 0.6623, 0.8817], ["H", "2a", 0.3438, 0.3978, 0.8635], ["H", "2a", 0.4044, 0.8386, 0.2672], ["H", "2a", 0.4055, 0.1719, 0.4327], ["H", "2a", 0.4221, 0.0431, 0.9206], ["H", "2a", 0.4624, 0.0303, 0.6995], ["H", "2a", 0.4732, 0.9088, 0.452], ["O", "2a", 0.1888, 0.0306, 0.7589], ["O", "2a", 0.4157, 0.5929, 0.7453], ["N", "2a", 0.0694, 0.0899, 0.0796], ["N", "2a", 0.1392, 0.0716, 0.9881], ["N", "2a", 0.1691, 0.9599, 0.4087], ["N", "2a", 0.2287, 0.0858, 0.1404], ["Cl", "2a", 0.1636, 0.4976, 0.4378], ["Cl", "2a", 0.2356, 0.5832, 0.1411]], "relaxed_in": "r²SCAN+rVV10", "starting_structure": "a measured one from the Crystallography Open Database"}, "ground_state": {"method": "r²SCAN+rVV10", "program": "our DFT code", "energy_above_hull_meV_per_atom": 264, "magnetic_order": "none"}, "run_times": {"this_property": ["Our DFT code, r²SCAN+rVV10 single point with Bader charges (64 atoms, 64 k-points): 40 s on 16 vCPUs (AMD EPYC)."]}}